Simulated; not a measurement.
{"formula": "InCr(BO3)2", "space_group": "R-3", "property": "phonon spectrum", "method": {"name": "harmonic phonons by finite displacements in r²SCAN+U", "program": "The DFT code for the forces and phonopy 4.13 for the interpolation, with our own scripts for the force constants and sums", "known_error": "In our tests of r²SCAN on magnetic insulators, mostly with a U, the highest optical frequency at Γ, without any longitudinal shift, was typically 1% from the measured one and at worst 35% (17 crystals), and the entropy, which lacks the spins' part, up to 22% too low (4)."}, "notes": ["The force constants are from frozen waves at 4 distinct wavevectors, on a superlattice that is at least 9 Å across.", "The LO–TO splitting is from Born charges and ε∞ found by perturbation theory with PBEsol+U, on the crystal as relaxed in PBEsol+U, with a U of 2.8 eV on Cr, so the longitudinal modes and the highest frequency are less sure than the rest.", "The optical frequencies at Γ are without the shift of the longitudinal modes.", "On a superlattice under 10 Å across the displacements may be off by 5% or more, since it has few of the long waves on which they rest.", "The sums over the modes are given whether or not the crystal survives to each temperature, and leave out anharmonicity, thermal expansion and the spins' part.", "An instability between the calculated wavevectors could be missed, as could a weak one to a uniform strain.", "The Debye temperature is that of a Debye spectrum with the same mean frequency, and can lie far from the usual one, which rests on the sound waves.", "The dispersion's lines are in the reciprocal axes of the conventional cell, and run from Γ up to the wave that doubles the primitive cell. A point with * is interpolated, which is least sure for the lowest branches, and can make a real mode imaginary. At ζ = 0 the longitudinal modes have their shift for that direction. On a superlattice under 10 Å across, a low mode with * can be off by half or more, as one was in our test of HfVGe.", "Wavevectors q are in the reciprocal axes of the conventional cell.", "The remaining notes are on the crystal's structure and ground state.", "In our tests on oxides, the gap in r²SCAN with a U missed measured ones by 0.5 eV on average, and was about as often too wide as too narrow.", "r²SCAN+U can choose the wrong magnetic order, or give one to a crystal that really has none."], "caution": "The crystal's structure or ground state is in some doubt; see the notes after the results.", "values": {"has_imaginary_modes": false, "highest_frequency_cm-1": 1373, "optical_frequencies_at_gamma_cm-1": [188, 188, 211, 265, 265, 281, 281, 336, 338, 408, 408, 427, 427, 444, 496, 657, 657, 670, 670, 717, 745, 941, 950, 1234, 1234, 1253, 1253], "highest_longitudinal_frequency_at_gamma_cm-1": 1373, "frequencies_at_zone_boundary_cm-1": {"q = (0, 1/2, 1)": [122, 131, 141, 199, 218, 248, 250, 281, 301, 306, 345, 359, 382, 413, 414, 429, 435, 462, 643, 646, 672, 679, 726, 735, 948, 952, 1256, 1261, 1274, 1349], "q = (0, 0, 3/2)": [124, 124, 142, 142, 182, 226, 251, 251, 308, 308, 310, 349, 400, 400, 432, 432, 481, 492, 659, 659, 669, 669, 764, 782, 946, 946, 1236, 1236, 1252, 1252], "q = (1/2, 0, 1/2)": [136, 145, 166, 167, 213, 216, 279, 294, 301, 305, 306, 342, 403, 404, 417, 432, 437, 451, 643, 648, 674, 684, 729, 729, 947, 951, 1251, 1266, 1303, 1340]}, "dispersion_cm-1": {"(ζ, 0, 0)": {"ζ = 0": [0, 0, 0, 188, 206, 211, 265, 265, 281, 281, 336, 338, 408, 408, 427, 444, 494, 496, 657, 657, 670, 685, 717, 745, 941, 950, 1234, 1253, 1253, 1373], "ζ = 3/4*": [100, 117, 147, 188, 211, 239, 247, 276, 290, 303, 321, 346, 398, 418, 425, 444, 448, 469, 648, 655, 669, 674, 742, 749, 946, 947, 1246, 1258, 1284, 1300], "ζ = 3/2": [122, 131, 141, 199, 218, 248, 250, 281, 301, 306, 345, 359, 382, 413, 414, 429, 435, 462, 643, 646, 672, 679, 726, 735, 948, 952, 1256, 1261, 1274, 1349]}, "(ζ, ζ, 0)": {"ζ = 0": [0, 0, 0, 188, 206, 211, 265, 265, 281, 281, 336, 338, 408, 408, 427, 444, 494, 496, 657, 657, 670, 685, 717, 745, 941, 950, 1234, 1253, 1253, 1373], "ζ = 1/3*": [135, 140, 143, 189, 226, 236, 279, 279, 298, 318, 327, 332, 392, 398, 421, 423, 446, 450, 640, 654, 668, 677, 729, 729, 951, 951, 1256, 1266, 1310, 1327], "ζ = 1/2": [122, 131, 141, 199, 218, 248, 250, 281, 301, 306, 345, 359, 382, 413, 414, 429, 435, 462, 643, 646, 672, 679, 726, 735, 948, 952, 1256, 1261, 1274, 1349]}, "(0, 0, ζ)": {"ζ = 0": [0, 0, 0, 188, 188, 261, 265, 265, 281, 281, 336, 343, 408, 408, 427, 427, 484, 496, 657, 657, 670, 670, 745, 786, 941, 951, 1234, 1234, 1253, 1253], "ζ = 3/4*": [69, 69, 111, 178, 178, 250, 250, 253, 299, 299, 320, 348, 403, 403, 431, 431, 482, 495, 658, 658, 669, 669, 754, 785, 943, 949, 1235, 1235, 1253, 1253], "ζ = 3/2": [124, 124, 142, 142, 182, 226, 251, 251, 308, 308, 310, 349, 400, 400, 432, 432, 481, 492, 659, 659, 669, 669, 764, 782, 946, 946, 1236, 1236, 1252, 1252]}}, "density_of_states": {"bin_width_cm-1": 100, "percent_of_modes": [1, 13, 16, 13, 18, 0, 13, 7, 0, 7, 0, 0, 10, 3]}, "mean_frequency_cm-1": 551, "mean_frequency_by_element_cm-1": {"In": 170, "Cr": 322, "B": 901, "O": 536}, "debye_temperature_of_the_mean_frequency_K": 1057, "widest_gap_cm-1": 280, "branch_groups": [{"branches": 12, "range_cm-1": [0, 359], "kinetic_energy_percent": {"O": 54, "In": 24, "Cr": 17}}, {"branches": 6, "range_cm-1": [381, 496], "kinetic_energy_percent": {"O": 70, "Cr": 15, "B": 13}}, {"branches": 4, "range_cm-1": [637, 685], "kinetic_energy_percent": {"O": 91}}, {"branches": 2, "range_cm-1": [717, 786], "kinetic_energy_percent": {"B": 64, "O": 35}}, {"branches": 2, "range_cm-1": [941, 954], "kinetic_energy_percent": {"O": 99}}, {"branches": 4, "range_cm-1": [1234, 1373], "kinetic_energy_percent": {"B": 73, "O": 26}}], "zero_point_energy_meV_per_atom": 102.5, "vibrational_free_energy_meV_per_atom": {"50 K": 102, "100 K": 102, "200 K": 97, "298 K": 86, "600 K": 24, "1000 K": -109}, "vibrational_entropy_J_per_K_mol_atoms": {"50 K": 0.4, "100 K": 2.3, "200 K": 7.8, "298 K": 13.1, "600 K": 25.9, "1000 K": 37.2}, "isochoric_heat_capacity_J_per_K_mol_atoms": {"50 K": 1.2, "100 K": 4.8, "200 K": 11.2, "298 K": 15.2, "600 K": 21.0, "1000 K": 23.3}, "isochoric_specific_heat_at_298_K_J_per_g_K": 0.535, "mean_on_site_force_constant_N_per_m": {"In": 253, "Cr": 371, "B": 619, "O": 353}, "rms_displacement_along_one_axis_at_298_K_Å": {"In": 0.06, "Cr": 0.054, "B": 0.064, "O": 0.071}, "rms_displacement_along_one_axis_at_0_K_Å": {"In": 0.032, "Cr": 0.035, "B": 0.05, "O": 0.052}, "rms_displacement_by_axis_at_298_K_Å": {"In": {"c": 0.06, "perpendicular to c": 0.059}, "Cr": {"c": 0.057, "perpendicular to c": 0.052}, "B": {"c": 0.071, "perpendicular to c": 0.06}, "O": {"c": 0.081, "perpendicular to c": 0.065}}}, "structure": {"cell": {"a": 4.711, "c": 14.91}, "sites": [["In", "3a", 0, 0, 0], ["Cr", "3b", 0, 0, 0.5], ["B", "6c", 0, 0, 0.2443], ["O", "18f", 0.0196, 0.3012, 0.2458]], "relaxed_in": "r²SCAN+U (U = 1 eV on Cr)", "starting_structure": "a calculated one, made by putting other elements into a structure from the Materials Project or the Crystallography Open Database and relaxing it with the learned potential PET-OMat"}, "ground_state": {"method": "r²SCAN+U", "program": "dft", "energy_above_hull_meV_per_atom": 0, "magnetic_order": "ferromagnetic", "kind_of_order_is_decided_in_this_method": false}, "notes_on_the_results": {"notes": ["The zone's boundary is listed only where a wave doubles the cell. The softest mode there has 75% of its kinetic energy on In, 13% on Cr and 10% on O, and moves the atoms mostly perpendicular to c. In moves furthest.", "The forces are those of its calculated ferromagnetic order at 0 K.", "The remaining notes are on the crystal's structure and ground state.", "The magnetic order is undecided, since the lowest states are too close to rank with confidence.", "The gap depends on the order: in r²SCAN+U and on the same k-points, another state, with opposed spins and no net moment, has a gap that is 0.18 eV wider."]}, "run_times": {"this_property": ["r²SCAN+U single point, 13 runs (10 atoms, 128 k-points, spin-polarised): 14 to 31 s each on 4 vCPUs (AMD EPYC), summing to 5.8 min.", "r²SCAN+U single point, 38 runs (20 atoms, 64 k-points, spin-polarised): 11 to 21 s each on 16 vCPUs, summing to 10 min.", "PBEsol+U single point, 2 runs (10 atoms, spin-polarised): 8 s (100 k-points) and 13 s (448 k-points) on 4 vCPUs (AMD EPYC).", "PBEsol+U relaxation (10 atoms, 100 k-points, spin-polarised, 5 steps): 11 s on 4 vCPUs (AMD EPYC).", "PBEsol+U single point with band energies (10 atoms, 448 k-points, bands at 141 k-points, spin-polarised): 10 s on 16 vCPUs (AMD EPYC).", "PBEsol+U single point with band energies, 2 runs (10 atoms, 448 k-points, spin-polarised): 14 s (bands at 38 k-points) and 15 s (bands at 57 k-points) on 4 vCPUs (AMD EPYC).", "PBEsol+U DFPT permittivity and Born charges with their ground state (10 atoms, 100 k-points, 144-point k-mesh for the field's response in a reduced basis, 600-point k-mesh for the sum of the electric susceptibility, spin-polarised): 71 s on 16 vCPUs (AMD EPYC).", "phonopy, phonon spectrum and thermal properties from given force constants (10 atoms): 9 s on 4 vCPUs (AMD EPYC).", "phonopy, phonon density of states from given force constants (10 atoms): 6 s on 4 vCPUs (AMD EPYC).", "phonopy, phonon dispersion from given force constants (10 atoms): 2 s on 4 vCPUs (AMD EPYC).", "Together these used 3.5 vCPU-hours."]}}